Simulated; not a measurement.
{"formula": "Tl3BiSc2Te6", "space_group": "C2/m", "property": "relaxed structure and formation energy", "method": {"name": "r²SCAN+rVV10", "program": "dft"}, "notes": ["A learned potential took the relaxation's first steps, and DFT finished it. No distortion of lower symmetry was looked for, except any that an order of spins or orbitals brings, so the crystal may be unstable against one.", "The values with spin–orbit coupling rest on a further run, with no atom moved. All the others leave it out. In our tests on four compounds of Pb, formation energies lay 0.12 eV per atom below measured enthalpies on average without the coupling, and 0.03 below with it. The states at the Fermi level that it has with the coupling are averaged over about 0.1 eV.", "The hull is built from a list of measured and predicted phases of these elements, in the same method. Most of those were relaxed by a learned potential and then loosely by DFT, which in a few left the potential's cell as it was.", "In our tests the cohesive energies of 22 transition metals missed by 0.4 eV per atom on average, and a compound carries its elements' errors in proportion.", "Without spin–orbit coupling, which lowers free atoms of Tl, Pb, Bi and Po, the cohesive energy is too high.", "A label such as Tl1 counts that element's sites, in the structure's order.", "Our list of phases has no other structure of this formula, so none was compared.", "Without spin–orbit coupling, the gap in r²SCAN+rVV10 of a compound of Pb, Bi or Po can be far wider than the real one, as it is in PbTe and Bi₂Te₃.", "With spin–orbit coupling a gap in r²SCAN+rVV10 is usually too narrow, so it needn't be nearer the real one than the gap without."], "caution": "Some of these results are doubtful; see the notes after them.", "structure": {"cell": {"a": 7.511, "b": 13.003, "c": 8.353, "beta": 107.42}, "sites": [["Tl", "2a", 0, 0, 0], ["Tl", "4g", 0, 0.3395, 0], ["Bi", "2d", 0, 0.5, 0.5], ["Sc", "4h", 0, 0.1679, 0.5], ["Te", "4i", 0.2187, 0, 0.707], ["Te", "8j", 0.2453, 0.3252, 0.7111]], "relaxed_in": "r²SCAN+rVV10", "before_relaxation": {"source": "a calculated one from the Alexandria database", "space_group": "C2/m", "cell": {"a": 7.574, "b": 13.121, "c": 8.479, "beta": 107.35}, "sites": [["Tl", "2a", 0, 0, 0], ["Tl", "4g", 0, 0.3394, 0], ["Bi", "2d", 0, 0.5, 0.5], ["Sc", "4h", 0, 0.1678, 0.5], ["Te", "4i", 0.2172, 0, 0.7048], ["Te", "8j", 0.2449, 0.3248, 0.7082]]}}, "values": {"formation_energy_eV_per_atom": -0.828, "energy_above_hull_meV_per_atom": 6, "cohesive_energy_eV_per_atom": 3.58, "band_gap_eV": 0.37, "gap_is_direct": false, "least_direct_gap_eV": 0.82, "density_g_per_cm3": 7.16, "volume_Å3_per_atom": 32.43, "magnetic_order": "none", "formation_energy_with_spin_orbit_eV_per_atom": -0.772, "band_gap_with_spin_orbit_eV": 0.0, "states_at_fermi_level_with_spin_orbit_per_eV_per_atom": 0.04, "dimensions_of_bonding": 3, "is_polar": false, "nearest_neighbours_Å": {"Sc–Te": 2.96, "Bi–Te": 3.1, "Tl–Te": 3.33}, "neighbours": {"Tl1": "6 Te (2 at 3.33 and 4 at 3.45 Å) [TlTe₆ octahedron, angles 77 to 103°]", "Tl2": "6 Te (2 at 3.36, 2 at 3.42 and 2 at 3.45 Å) [TlTe₆ octahedron, angles 77 to 105°]", "Bi": "6 Te (2 at 3.10 and 4 at 3.12 Å) [BiTe₆ octahedron, angles 86 to 94°]", "Sc": "6 Te (4 at 2.96 and 2 at 2.97 Å) [ScTe₆ octahedron, angles 85 to 92°]", "Te1": "2 Sc at 2.96 Å, 1 Bi at 3.10 Å and 3 Tl (1 at 3.33 and 2 at 3.42 Å)", "Te2": "2 Sc at 2.96 and 2.97 Å, 1 Bi at 3.12 Å and 3 Tl (1 at 3.36 and 2 at 3.45 Å)"}, "lowest_mixture_of_other_formulas": [{"formula": "TlScTe2", "space_group": "R-3m", "share_of_atoms": 0.667, "formation_energy_eV_per_atom": -1.079, "structure_is_from": "the Materials Project"}, {"formula": "TlBiTe2", "space_group": "R-3m", "share_of_atoms": 0.333, "formation_energy_eV_per_atom": -0.345, "structure_is_from": "the Materials Project"}], "energy_above_that_mixture_meV_per_atom": 6}, "notes_on_the_results": {"notes": ["With a gap as narrow as this crystal's, r²SCAN+rVV10 can put the wrong valley lowest, as it does in Ge.", "Through its 6 Te, each Tl shares edges with 6 Tl, 2 Bi and 4 Sc, and corners with 2 Bi and 4 Sc. Through its 6 Te, Bi shares edges with 6 Tl and 6 Sc, and corners with 6 Tl. Through its 6 Te, Sc shares edges with 6 Tl, 3 Bi and 3 Sc, and corners with 6 Tl.", "The formation energy is relative to hcp Tl, rhombohedral Bi, hcp Sc (ferromagnetic in r²SCAN+rVV10, unlike the real metal; the moments lower that metal by about 40 meV per Sc atom) and trigonal Te.", "No moments survive from a start with parallel spins.", "The band gap is indirect, from the zone-boundary point k = (0, 0, 0.5) to the zone-boundary point k = (0.5, 0.5, −0.5). The least direct gap lies at the zone-boundary point k = (0, 0, 0.5). Here k is in the reciprocal axes of the conventional cell.", "With spin–orbit coupling it has no gap, as the valence and conduction bands overlap by at least 0.18 eV."], "on_the_method": {"known_error": "On compounds with a large volume per atom in our tests, it missed measured formation enthalpies by 0.06 eV per atom and volumes by 1.7% on average. Its competing phases and elements may have used any of our builds. Put on one zero, their energies agreed within 0.13 meV per atom in nine of ten, but about one magnetic run in fifty ended in another state."}}, "run_times": {"relaxation_and_ground_state": ["The learned potential PET-MAD, first guess at the structure, which DFT may not use (12 atoms): 10 s on 4 vCPUs (AMD EPYC).", "r²SCAN+rVV10 single point, 2 runs (12 atoms): 23 s (32 k-points) and 26 s (3×3×3 k-mesh, spin-polarised) on 4 vCPUs (Intel Xeon).", "r²SCAN+rVV10 single point (12 atoms, 128 k-points): 11 s on 16 vCPUs (Intel Xeon).", "r²SCAN+rVV10 relaxation, 2 runs (12 atoms): 15 s (48 k-points, 6 steps) and 16 s (100 k-points, 2 steps) on 16 vCPUs (Intel Xeon).", "r²SCAN+rVV10 single point with band energies, 2 runs (12 atoms, 63 k-points): 17 s (bands at 40 k-points) and 31 s (bands at 119 k-points) on 16 vCPUs (Intel Xeon).", "r²SCAN+rVV10+SOC single point with band energies (12 atoms, 32 k-points, bands at 11 k-points): 29 s on 16 vCPUs (Intel Xeon).", "r²SCAN+rVV10+SOC single point with density of states (12 atoms, 48 k-points, 384-point k-mesh for the density of states): 6.3 min on 16 vCPUs (Intel Xeon).", "Together these used 2.3 vCPU-hours."]}}